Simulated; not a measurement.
{"formula": "TlCuThSe3", "space_group": "Cmcm", "property": "point defect", "of": {"defect": "interstitial H"}, "method": {"name": "r²SCAN+rVV10 supercell at one k-point, searched from several starting structures in PBEsol, corrected for its size, and set against HSE06's band edges", "program": "VASP 6.6.1, with our DFT code for the band edges and the permittivity, and pydefect 0.10.1 for the correction", "known_error": "Hydrogen's levels were 0.07 eV from measured ones on average in eight semiconductors, and localised holes were up to 0.8 eV too deep; formation energies were 0.5 eV off for Schottky and Frenkel pairs, nearly all in halides, and a like calculation of neutral oxygen vacancies was 0.8 eV off."}, "notes": ["Charges from +1 to −1 were calculated, in a supercell of 48 atoms whose images lie 9.5 Å apart. There, at one mean-value k-point, away from Γ, VASP relaxed 13 defect structures with PBEsol, and then, with r²SCAN+rVV10, the best at each charge that the defect held. A relaxation stops, often at its first step in the second functional, once it is predicted to gain under 4 meV more in the first or 8 meV in the second, and that gain is counted. One that runs out of steps may have up to 50 meV left. The size correction (after Kumagai and Oba) uses a static permittivity of 15 to 21 by axis.", "H₂ is taken as no richer than at 1000 K and 1 bar, and all else is at 0 K.", "The remaining notes are on the crystal's structure and ground state.", "r²SCAN+rVV10 puts Cu's and Ag's filled d levels too high, so such a compound's gap is typically 0.6 to 1.1 eV too narrow, and can close."], "caution": "Some of these results are doubtful; see the notes after them.", "values": {"host_band_gap_eV": 2.26, "stable_charges": [1, 0, -1], "transition_levels": [{"charges": "+1/0", "above_valence_band_eV": 0.87, "below_conduction_band_eV": 1.38}, {"charges": "0/-1", "above_valence_band_eV": 0.94, "below_conduction_band_eV": 1.31, "kind": "hole localised at the defect"}], "formation_energy_with_fermi_level_at_valence_band_top_eV": {"+1": 0.91, "0": 1.78, "-1": 2.72}, "formation_energy_with_fermi_level_in_mid_gap_eV": 1.59, "growth_for_these_energies": {"favours_the_defect": "most", "chemical_potentials_from_elements_at_0_K_eV": {"H": -0.71}, "in_equilibrium_with": ["H₂ gas at 1000 K and 1 bar"]}, "unpaired_electrons": {"+1": 0, "0": 1, "-1": 0}}, "structure": {"cell": {"a": 4.173, "b": 14.232, "c": 10.887}, "sites": [["Tl", "4c", 0, 0.2518, 0.25], ["Cu", "4c", 0, 0.5343, 0.25], ["Th", "4a", 0, 0, 0], ["Se", "4c", 0, 0.9328, 0.25], ["Se", "8f", 0, 0.367, 0.5664]], "relaxed_in": "r²SCAN+rVV10", "starting_structure": "a measured one from the Crystallography Open Database"}, "ground_state": {"method": "r²SCAN+rVV10", "program": "our DFT code", "energy_above_hull_meV_per_atom": 0, "magnetic_order": "none"}, "notes_on_the_results": {"notes": ["Aligned by the mean electrostatic potential, HSE06's valence-band top lies 0.33 eV below r²SCAN+rVV10's, and its conduction-band bottom 0.05 eV above r²SCAN+rVV10's, whose gap is 1.88 eV with the supercell's settings. These values leave out spin–orbit coupling, which narrows the ground state's gap by 0.02 eV. Unless it is said below, a deep level stays put while those edges move, so its depth changes by that edge's shift.", "At the level (0/−1) the hole is localised on a single Cu (one with 1 H and 4 Se neighbours). Its energy is taken from the orbital that it empties, in the distorted cell with that orbital filled, since r²SCAN would spread it out, and moves with the valence-band top from r²SCAN to HSE06. In our tests holes that spread this far over their neighbours came out 0.2 to 0.3 eV too deep in a cell of the usual size.", "At a charge of +1, it has 1 Se at 1.57 Å and 1 Cu at 1.83 Å. At a charge of −1, it has 1 Cu at 1.85 Å and 2 Th at 2.17 Å. At a charge of 0 the defect has the localised hole. 40% of its orbital is on one Cu, with 9% on one Se, 13% in all on two Th and 6% on one H nearby. The Cu's bond to H, of 1.85 Å, shortens by 0.23 Å, and its 4 bonds to Se, of 2.45 to 2.65 Å, shorten by between 0.00 and 0.03 Å.", "The following capture's numbers are only for information, and aren't settled, since the carrier is loosely trapped, and in GaN such a one's emission came out 0.8 eV too low. At a charge of 0 the defect can capture an electron from the conduction-band bottom, which frees 1.31 eV. The atoms then move, by 4.5 amu^½ Å in mass-weighted distance, and give 0.39 eV to phonons, so the emission peaks at 0.93 eV. Of that relaxation, 0.13 eV is the correction for the cell's size, mostly for the ions' polarisation beyond it. The motion and its forces are only those within the cell. By the forces that set off that motion, the phonons' mean energy is 61 meV, and so the Huang–Rhys factor is 6.3. That makes the band 0.36 eV wide at half its height in the cold, and 0.40 eV at 300 K. The two states' parabolas cross 0.56 eV up, which is the classical barrier to capture without light. Any error in HSE06's gap passes into these energies.", "Much of the conduction-band bottom lies on Th, whose 5f levels r²SCAN+rVV10 misplaces, so the defect's levels are less sure than usual.", "The charge 0 is stable by only 0.03 eV, which is within this method's error, so it may not be stable at all. Only its likeliest places were calculated, so a lower one may have been missed. Only the nearest neighbours are listed, so longer bonds may be left out."]}, "run_times": {"this_property": ["Our DFT code, r²SCAN single point, 2 runs (12 atoms): 15 s (48 k-points) and 26 s (144 k-points) on 4 vCPUs (AMD EPYC).", "Our DFT code, r²SCAN single point with band energies (12 atoms, 48 k-points, bands at 52 k-points): 11 s on 16 vCPUs (AMD EPYC).", "Our DFT code, r²SCAN single point with band energies (12 atoms, 48 k-points, bands at 16 k-points): 23 s on 4 vCPUs (AMD EPYC).", "Our DFT code, HSE06 single point with band energies (12 atoms, 48 k-points, bands at 2 k-points): 3.6 min on 16 vCPUs (Intel Xeon).", "Our DFT code, r²SCAN single point with band energies (12 atoms, 81 k-points, bands at 4 k-points): 17 s on 4 vCPUs (Intel Xeon).", "Our DFT code, r²SCAN DFPT Γ-point phonons, permittivity and Born charges with their ground state (12 atoms, 81 k-points, further k-points of its own for the field's response): 50 s on 16 vCPUs (AMD EPYC).", "pydefect, finite-size charge corrections, 18 runs: 1 to 4 s each on 4 vCPUs, summing to 38 s.", "Its runs, timed or not, include those on the perfect crystal, and any on an element, but not those behind its hull of competing phases."]}}